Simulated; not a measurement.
{"material": "amorphous HfTiO₄ on InAlAs₂", "family": "amorphous insulators on silicon, germanium and other cubic channels", "design": {"channel": "InAlAs2", "host": "Ti", "guest": "Hf", "share": 0.5, "nitrogen": 0}, "what": "one periodic stack of amorphous HfTiO₄ and InAlAs₂(001), with two interfaces", "formula": "Al24Hf23In24Ti23As40O104", "method": "A stack is periodic, with two abrupt interfaces on InAlAs₂(001), and has no native oxide, interlayer, hydrogen or fixed charge. Both of the channel's faces end in Al and In. The insulator has just enough extra anions to take the electrons of the faces' cut bonds. The channel is an unstrained, ordered cell of eight atoms, and not a random alloy. The insulator was melted and quenched between the faces by the learned potential PET-MAD, with every mass set to 25 u, under restraints that keep the channel whole, its back bonds free of anions, the anions apart and the film unpolarised. Then r²SCAN relaxed it for up to about eight steps at one k-point, with the channel's inner planes held, and lined up the two sides by the potentials at their atoms. The insulator's edges are medians over 6 cells of the glass alone, which PET-MAD quenched and r²SCAN relaxed. They are from PBE0 with 1/ε∞ of exact exchange, in one snapshot of PET-MAD's zero-point and 300 K vibrations. The channel's edges are HSE06's at r²SCAN's lattice, with the valence edge raised as spin–orbit coupling raises r²SCAN's. The code is our DFT code, but for the channel's lattice and spin–orbit shift and the glass's ε∞, which are VASP's.", "check_against_measurements": {"summary": "This method failed its check, against internal photoemission from one group on 12 channels and photoemission from seven groups on silicon. Between channels, a change in the insulator's conduction edge over the channel's valence edge was 0.68 eV off (root mean square), where 0.5 was allowed and predicting no change gives 0.70. A change of insulator was 0.69 eV off for electrons, against 0.64, and 0.87 for holes, against 0.92. Without silica, both were about twice as far off as predicting no change. Against internal photoemission, the conduction edges of insulators other than silica lay 0.5 eV too low on silicon, on average, and 0.5 eV too high on germanium. Barriers for holes were 0.7 eV too high on average, and Al₂O₃'s and HfO₂'s on silicon 0.9 to 2.3 eV too high. Nine of the alloy channels weren't compared, SiGe among them. The channel's gap, which the barrier for electrons subtracts, is unchecked, as are the density, the permittivity and the bonds.", "properties": {}}, "caveats": ["The potential feels no long-range field, and it sets where the ions near the interface end up, and so the interface's dipole. Melting eight pairs again in r²SCAN moved their mean barriers by up to 0.7 eV, and the standard errors leave that out.", "A stack has a gap if r²SCAN gives it over 0.3 eV at its one k-point. The others are averaged in, and the mean is unsound if they are the majority.", "By our own rule, a cell is partly crystallised if its cations' strongest Bragg peak is over half a perfect crystal's. Glassy ones have 0.15 to 0.4 of it, and some lie between.", "The hybrid's gaps of these glasses can miss those of real films by about 2 eV either way. Silica's is 9.9 eV against a measured 8.9 (Afanas'ev and Stesmans, 2000)."], "this_stack": {"electron_barrier_ev": 0.992, "hole_barrier_ev": 2.776, "r2scan_gap_at_one_k_point_ev": 1.392}, "mean_of_all_stacks": {"electron_barrier_ev": 0.776, "hole_barrier_ev": 2.992, "percent_with_a_gap": 100.0}, "partly_crystallised": false, "strongest_bragg_peak_of_the_cations": 0.277, "mean_atom_of_the_channel_faces": {"bonds_to_insulator_anions": 2.25, "bonds_to_insulator_cations": 0.25, "bonds_along_the_face": 0.0, "share_with_under_four_bonds": 0.0}, "largest_force_left_ev_angstrom": 0.085, "quench_ps": 13.8, "structure_from_learned_potential": {"lattice_angstrom": [[11.771, 0.0, 0.0], [0.0, 11.771, 0.0], [0.0, 0.0, 31.238]], "sites_fractional": [["Al", 0.9847, 0.9828, 0.4781], ["In", 0.2777, 0.2863, 0.4755], ["Al", 0.9925, 0.5019, 0.4826], ["In", 0.2157, 0.7314, 0.4743], ["Al", 0.5247, 0.0491, 0.472], ["In", 0.7604, 0.2622, 0.4657], ["Al", 0.4906, 0.4937, 0.4695], ["In", 0.758, 0.7687, 0.4646], ["As", 0.1154, 0.383, 0.4296], ["As", 0.3876, 0.143, 0.4242], ["As", 0.1061, 0.8748, 0.4259], ["As", 0.3764, 0.6302, 0.4265], ["As", 0.611, 0.3759, 0.4221], ["As", 0.8941, 0.1223, 0.4258], ["As", 0.6047, 0.8875, 0.4255], ["As", 0.888, 0.6225, 0.4271], ["Al", 0.0064, 0.2527, 0.3798], ["In", 0.25, 0.0012, 0.3801], ["Al", 0.9992, 0.7494, 0.3776], ["In", 0.2481, 0.5, 0.3783], ["Al", 0.5014, 0.2524, 0.3747], ["In", 0.7522, 0.0029, 0.3781], ["Al", 0.4961, 0.7522, 0.3788], ["In", 0.7518, 0.503, 0.3776], ["As", 0.1142, 0.125, 0.3297], ["As", 0.3858, 0.375, 0.3297], ["As", 0.1142, 0.625, 0.3297], ["As", 0.3858, 0.875, 0.3297], ["As", 0.6142, 0.125, 0.3297], ["As", 0.8858, 0.375, 0.3297], ["As", 0.6142, 0.625, 0.3297], ["As", 0.8858, 0.875, 0.3297], ["Al", 0.0, 0.0, 0.2826], ["In", 0.25, 0.25, 0.2826], ["Al", 0.0, 0.5, 0.2826], ["In", 0.25, 0.75, 0.2826], ["Al", 0.5, 0.0, 0.2826], ["In", 0.75, 0.25, 0.2826], ["Al", 0.5, 0.5, 0.2826], ["In", 0.75, 0.75, 0.2826], ["As", 0.1142, 0.375, 0.2355], ["As", 0.3858, 0.125, 0.2355], ["As", 0.1142, 0.875, 0.2355], ["As", 0.3858, 0.625, 0.2355], ["As", 0.6142, 0.375, 0.2355], ["As", 0.8858, 0.125, 0.2355], ["As", 0.6142, 0.875, 0.2355], ["As", 0.8858, 0.625, 0.2355], ["Al", 0.0, 0.25, 0.1884], ["In", 0.25, 0.0, 0.1884], ["Al", 0.0, 0.75, 0.1884], ["In", 0.25, 0.5, 0.1884], ["Al", 0.5, 0.25, 0.1884], ["In", 0.75, 0.0, 0.1884], ["Al", 0.5, 0.75, 0.1884], ["In", 0.75, 0.5, 0.1884], ["As", 0.1142, 0.125, 0.1413], ["As", 0.3858, 0.375, 0.1413], ["As", 0.1142, 0.625, 0.1413], ["As", 0.3858, 0.875, 0.1413], ["As", 0.6142, 0.125, 0.1413], ["As", 0.8858, 0.375, 0.1413], ["As", 0.6142, 0.625, 0.1413], ["As", 0.8858, 0.875, 0.1413], ["Al", 0.0027, 0.9964, 0.0959], ["In", 0.2487, 0.2511, 0.0956], ["Al", 0.0072, 0.4956, 0.0917], ["In", 0.2517, 0.7408, 0.0919], ["Al", 0.5076, 0.9926, 0.0965], ["In", 0.7529, 0.2464, 0.0921], ["Al", 0.506, 0.4993, 0.0902], ["In", 0.7491, 0.7417, 0.091], ["As", 0.1158, 0.362, 0.0451], ["As", 0.394, 0.1217, 0.0549], ["As", 0.1049, 0.8665, 0.0478], ["As", 0.3869, 0.6181, 0.0407], ["As", 0.6196, 0.3663, 0.0388], ["As", 0.9022, 0.1241, 0.0486], ["As", 0.6017, 0.8664, 0.0446], ["As", 0.8869, 0.6137, 0.0412], ["Al", 0.0279, 0.219, 0.9889], ["In", 0.2533, 0.0001, 0.013], ["Al", 0.97, 0.7705, 0.9963], ["In", 0.2809, 0.4476, 0.9996], ["Al", 0.4857, 0.2333, 0.9992], ["In", 0.7683, 0.9835, 0.0132], ["Al", 0.4529, 0.7804, 0.9923], ["In", 0.8015, 0.4422, 0.9933], ["O", 0.1047, 0.3015, 0.9373], ["Hf", 0.4115, 0.2415, 0.908], ["O", 0.5369, 0.5085, 0.668], ["Ti", 0.062, 0.6172, 0.8198], ["O", 0.9752, 0.1372, 0.9399], ["Ti", 0.5816, 0.6563, 0.6723], ["O", 0.095, 0.3292, 0.7731], ["O", 0.8555, 0.361, 0.765], ["O", 0.639, 0.1242, 0.496], ["O", 0.0982, 0.4453, 0.6156], ["O", 0.5446, 0.427, 0.5737], ["O", 0.2279, 0.8326, 0.6619], ["O", 0.5323, 0.8396, 0.7715], ["Hf", 0.1027, 0.5711, 0.5679], ["O", 0.1357, 0.9588, 0.6127], ["Hf", 0.2569, 0.4123, 0.7572], ["O", 0.9593, 0.499, 0.5422], ["Ti", 0.7181, 0.0707, 0.7528], ["O", 0.4405, 0.6059, 0.8508], ["Hf", 0.8427, 0.0497, 0.8368], ["O", 0.6034, 0.1972, 0.7793], ["Ti", 0.4979, 0.9189, 0.7238], ["Hf", 0.5637, 0.9207, 0.8316], ["Hf", 0.2465, 0.7195, 0.7135], ["Ti", 0.1503, 0.651, 0.9229], ["O", 0.5934, 0.3022, 0.9098], ["O", 0.3907, 0.6972, 0.6757], ["Ti", 0.3227, 0.291, 0.6687], ["Hf", 0.5847, 0.6608, 0.5513], ["Hf", 0.1449, 0.1213, 0.9181], ["Hf", 0.9269, 0.281, 0.9093], ["O", 0.7269, 0.0192, 0.9492], ["O", 0.2607, 0.5417, 0.7102], ["O", 0.1632, 0.1697, 0.6165], ["O", 0.2642, 0.7437, 0.9137], ["O", 0.1925, 0.3427, 0.695], ["O", 0.4216, 0.0068, 0.8005], ["Hf", 0.1424, 0.2127, 0.8171], ["O", 0.9125, 0.0766, 0.6338], ["O", 0.4159, 0.4947, 0.7787], ["O", 0.9113, 0.3144, 0.9765], ["Hf", 0.3585, 0.74, 0.6166], ["Ti", 0.3849, 0.9032, 0.5432], ["O", 0.0503, 0.7647, 0.8332], ["O", 0.9105, 0.9265, 0.8791], ["O", 0.5262, 0.149, 0.9555], ["O", 0.746, 0.2914, 0.5383], ["O", 0.5805, 0.044, 0.7261], ["O", 0.8292, 0.0687, 0.5545], ["O", 0.7097, 0.7761, 0.9099], ["Hf", 0.3206, 0.9043, 0.9081], ["O", 0.5488, 0.7248, 0.616], ["O", 0.1706, 0.0402, 0.795], ["O", 0.5559, 0.6255, 0.7351], ["O", 0.2571, 0.8834, 0.8391], ["O", 0.9652, 0.8699, 0.6794], ["O", 0.5123, 0.1175, 0.8659], ["O", 0.1308, 0.5503, 0.7728], ["Hf", 0.0785, 0.9285, 0.8442], ["O", 0.2453, 0.4304, 0.8276], ["Ti", 0.5729, 0.7015, 0.8961], ["Ti", 0.6684, 0.3498, 0.586], ["O", 0.0509, 0.0419, 0.5216], ["O", 0.5721, 0.8364, 0.6824], ["O", 0.3932, 0.9057, 0.6056], ["O", 0.4595, 0.3155, 0.8434], ["O", 0.4808, 0.789, 0.5363], ["O", 0.1023, 0.6704, 0.6801], ["O", 0.698, 0.9866, 0.8714], ["O", 0.1525, 0.1239, 0.984], ["O", 0.0998, 0.6103, 0.5021], ["Ti", 0.6788, 0.4197, 0.8889], ["Hf", 0.4524, 0.1783, 0.8048], ["Ti", 0.3803, 0.449, 0.5638], ["O", 0.7988, 0.1857, 0.8812], ["Ti", 0.7981, 0.8955, 0.9193], ["O", 0.6263, 0.2075, 0.5979], ["O", 0.2592, 0.8361, 0.5249], ["O", 0.8398, 0.0169, 0.7184], ["O", 0.5057, 0.7175, 0.947], ["Hf", 0.1143, 0.4992, 0.6755], ["O", 0.8064, 0.1667, 0.7892], ["O", 0.474, 0.8787, 0.8837], ["O", 0.8736, 0.8919, 0.4942], ["O", 0.1473, 0.8455, 0.7507], ["O", 0.7629, 0.8456, 0.621], ["O", 0.592, 0.7504, 0.8357], ["O", 0.0353, 0.1098, 0.8557], ["Ti", 0.7191, 0.3185, 0.7839], ["Ti", 0.8232, 0.5729, 0.6192], ["O", 0.7284, 0.5941, 0.5786], ["O", 0.3492, 0.1438, 0.6688], ["O", 0.6819, 0.0173, 0.6525], ["O", 0.966, 0.6476, 0.6098], ["O", 0.6193, 0.5544, 0.9008], ["O", 0.811, 0.4166, 0.9191], ["O", 0.9326, 0.5519, 0.8054], ["Hf", 0.1724, 0.4043, 0.8919], ["O", 0.0088, 0.2584, 0.5667], ["Hf", 0.4783, 0.6754, 0.7909], ["O", 0.321, 0.0839, 0.9211], ["O", 0.3557, 0.8857, 0.9747], ["O", 0.6385, 0.969, 0.5691], ["Ti", 0.8993, 0.3554, 0.5498], ["O", 0.348, 0.4109, 0.8995], ["O", 0.1444, 0.9528, 0.9051], ["O", 0.5823, 0.5763, 0.4981], ["O", 0.3427, 0.9414, 0.7203], ["O", 0.9009, 0.37, 0.4889], ["O", 0.6366, 0.3946, 0.7424], ["O", 0.9757, 0.4732, 0.7071], ["O", 0.2343, 0.2393, 0.5368], ["O", 0.7158, 0.9697, 0.7951], ["Hf", 0.2379, 0.0145, 0.6612], ["O", 0.9561, 0.9698, 0.7956], ["Ti", 0.8365, 0.9712, 0.6591], ["Ti", 0.6181, 0.9, 0.6268], ["O", 0.815, 0.4073, 0.6053], ["Ti", 0.2775, 0.9224, 0.783], ["O", 0.4009, 0.5969, 0.5758], ["O", 0.1201, 0.051, 0.7027], ["O", 0.4035, 0.3517, 0.7147], ["O", 0.1038, 0.563, 0.8749], ["O", 0.6991, 0.3982, 0.8321], ["Ti", 0.5154, 0.4665, 0.7245], ["O", 0.1951, 0.5162, 0.9463], ["O", 0.0412, 0.7114, 0.9542], ["O", 0.3316, 0.744, 0.772], ["Hf", 0.0185, 0.9518, 0.7339], ["O", 0.19, 0.6981, 0.5968], ["Hf", 0.0655, 0.7972, 0.6305], ["Ti", 0.3913, 0.4584, 0.8439], ["O", 0.2365, 0.2293, 0.8727], ["O", 0.224, 0.4578, 0.5523], ["Ti", 0.6826, 0.1153, 0.554], ["O", 0.3276, 0.3511, 0.6124], ["O", 0.2999, 0.2404, 0.7839], ["O", 0.4016, 0.4111, 0.5032], ["O", 0.432, 0.0236, 0.5132], ["O", 0.8651, 0.8592, 0.9746], ["O", 0.7135, 0.7662, 0.53], ["O", 0.7339, 0.6255, 0.6635], ["Hf", 0.8094, 0.892, 0.5559], ["Ti", 0.9806, 0.4438, 0.764], ["O", 0.9586, 0.8836, 0.5855], ["Hf", 0.0276, 0.0686, 0.5829], ["O", 0.0337, 0.3319, 0.8598], ["Ti", 0.1742, 0.2974, 0.5831], ["Hf", 0.6464, 0.1279, 0.9086], ["O", 0.3809, 0.3106, 0.9713]]}, "structure_after_r2scan": {"lattice_angstrom": [[11.771, 0.0, 0.0], [0.0, 11.771, 0.0], [0.0, 0.0, 31.238]], "sites_fractional": [["Al", 0.982, 0.9861, 0.4732], ["In", 0.2787, 0.287, 0.479], ["Al", 0.9977, 0.5056, 0.4832], ["In", 0.2251, 0.7354, 0.4777], ["Al", 0.5296, 0.0551, 0.4673], ["In", 0.7659, 0.2687, 0.4646], ["Al", 0.495, 0.4929, 0.4694], ["In", 0.7586, 0.7687, 0.4628], ["As", 0.119, 0.3832, 0.431], ["As", 0.3852, 0.1493, 0.4237], ["As", 0.1127, 0.8733, 0.4268], ["As", 0.38, 0.6322, 0.4279], ["As", 0.6131, 0.3763, 0.4214], ["As", 0.8936, 0.1273, 0.4235], ["As", 0.6067, 0.8882, 0.4243], ["As", 0.8911, 0.6233, 0.4273], ["Al", 0.009, 0.2557, 0.379], ["In", 0.2519, 0.0027, 0.38], ["Al", 0.0022, 0.7499, 0.3779], ["In", 0.2507, 0.5021, 0.3792], ["Al", 0.5024, 0.254, 0.3741], ["In", 0.7529, 0.0038, 0.377], ["Al", 0.4971, 0.7525, 0.3785], ["In", 0.7536, 0.505, 0.3774], ["As", 0.1142, 0.125, 0.3297], ["As", 0.3858, 0.375, 0.3297], ["As", 0.1142, 0.625, 0.3297], ["As", 0.3858, 0.875, 0.3297], ["As", 0.6142, 0.125, 0.3297], ["As", 0.8858, 0.375, 0.3297], ["As", 0.6142, 0.625, 0.3297], ["As", 0.8858, 0.875, 0.3297], ["Al", 0.0, 0.0, 0.2826], ["In", 0.25, 0.25, 0.2826], ["Al", 0.0, 0.5, 0.2826], ["In", 0.25, 0.75, 0.2826], ["Al", 0.5, 0.0, 0.2826], ["In", 0.75, 0.25, 0.2826], ["Al", 0.5, 0.5, 0.2826], ["In", 0.75, 0.75, 0.2826], ["As", 0.1142, 0.375, 0.2355], ["As", 0.3858, 0.125, 0.2355], ["As", 0.1142, 0.875, 0.2355], ["As", 0.3858, 0.625, 0.2355], ["As", 0.6142, 0.375, 0.2355], ["As", 0.8858, 0.125, 0.2355], ["As", 0.6142, 0.875, 0.2355], ["As", 0.8858, 0.625, 0.2355], ["Al", 0.0, 0.25, 0.1884], ["In", 0.25, 0.0, 0.1884], ["Al", 0.0, 0.75, 0.1884], ["In", 0.25, 0.5, 0.1884], ["Al", 0.5, 0.25, 0.1884], ["In", 0.75, 0.0, 0.1884], ["Al", 0.5, 0.75, 0.1884], ["In", 0.75, 0.5, 0.1884], ["As", 0.1142, 0.125, 0.1413], ["As", 0.3858, 0.375, 0.1413], ["As", 0.1142, 0.625, 0.1413], ["As", 0.3858, 0.875, 0.1413], ["As", 0.6142, 0.125, 0.1413], ["As", 0.8858, 0.375, 0.1413], ["As", 0.6142, 0.625, 0.1413], ["As", 0.8858, 0.875, 0.1413], ["Al", 0.0015, 0.9974, 0.0955], ["In", 0.2472, 0.2528, 0.0957], ["Al", 0.0057, 0.4975, 0.0917], ["In", 0.251, 0.7418, 0.0918], ["Al", 0.506, 0.9938, 0.0958], ["In", 0.7513, 0.2481, 0.0925], ["Al", 0.5048, 0.5008, 0.0902], ["In", 0.7474, 0.7435, 0.0912], ["As", 0.1135, 0.3635, 0.0448], ["As", 0.392, 0.1239, 0.0542], ["As", 0.1035, 0.8674, 0.0471], ["As", 0.3873, 0.6223, 0.0398], ["As", 0.6176, 0.3682, 0.0387], ["As", 0.8999, 0.1267, 0.0485], ["As", 0.5994, 0.8666, 0.0435], ["As", 0.8858, 0.6179, 0.0412], ["Al", 0.0229, 0.221, 0.9891], ["In", 0.2497, 0.004, 0.0123], ["Al", 0.9646, 0.776, 0.9959], ["In", 0.2774, 0.4534, 0.9995], ["Al", 0.4811, 0.2375, 0.9989], ["In", 0.763, 0.9884, 0.0125], ["Al", 0.4508, 0.7844, 0.9904], ["In", 0.7986, 0.4479, 0.9941], ["O", 0.1024, 0.3088, 0.937], ["Hf", 0.4086, 0.2508, 0.9076], ["O", 0.5345, 0.5182, 0.6674], ["Ti", 0.0454, 0.6242, 0.821], ["O", 0.9719, 0.1443, 0.9396], ["Ti", 0.5833, 0.6636, 0.6703], ["O", 0.0866, 0.3411, 0.7736], ["O", 0.8474, 0.3681, 0.7564], ["O", 0.6412, 0.1329, 0.4926], ["O", 0.1054, 0.4605, 0.6176], ["O", 0.5545, 0.449, 0.5726], ["O", 0.2294, 0.8662, 0.6549], ["O", 0.53, 0.8531, 0.7693], ["Hf", 0.1032, 0.5819, 0.569], ["O", 0.1225, 0.0005, 0.6125], ["Hf", 0.251, 0.4326, 0.7582], ["O", 0.9634, 0.5022, 0.5431], ["Ti", 0.7119, 0.0836, 0.7527], ["O", 0.438, 0.6232, 0.8513], ["Hf", 0.839, 0.0616, 0.8368], ["O", 0.5994, 0.2085, 0.7773], ["Ti", 0.4973, 0.9266, 0.7208], ["Hf", 0.5602, 0.9321, 0.8302], ["Hf", 0.2503, 0.7539, 0.7106], ["Ti", 0.1444, 0.6587, 0.9228], ["O", 0.5904, 0.3118, 0.9089], ["O", 0.3827, 0.7109, 0.6698], ["Ti", 0.3078, 0.3016, 0.6687], ["Hf", 0.5957, 0.6522, 0.5504], ["Hf", 0.1419, 0.1297, 0.9177], ["Hf", 0.9249, 0.2899, 0.9101], ["O", 0.7225, 0.0263, 0.9482], ["O", 0.2531, 0.5729, 0.7145], ["O", 0.1884, 0.2146, 0.6312], ["O", 0.2569, 0.7519, 0.9125], ["O", 0.1855, 0.3727, 0.6976], ["O", 0.4168, 0.0211, 0.7995], ["Hf", 0.1385, 0.2265, 0.8173], ["O", 0.8943, 0.0827, 0.6286], ["O", 0.4106, 0.5124, 0.7794], ["O", 0.909, 0.32, 0.9771], ["Hf", 0.3584, 0.7505, 0.611], ["Ti", 0.419, 0.9, 0.5389], ["O", 0.0398, 0.7746, 0.8306], ["O", 0.9045, 0.936, 0.878], ["O", 0.5222, 0.1569, 0.9543], ["O", 0.7501, 0.3012, 0.5368], ["O", 0.5779, 0.0527, 0.7243], ["O", 0.8314, 0.0737, 0.549], ["O", 0.7018, 0.7865, 0.9074], ["Hf", 0.3159, 0.9121, 0.9075], ["O", 0.5545, 0.7216, 0.6132], ["O", 0.1699, 0.0552, 0.796], ["O", 0.5463, 0.6411, 0.733], ["O", 0.2503, 0.8911, 0.8379], ["O", 0.9599, 0.8876, 0.6758], ["O", 0.5064, 0.1324, 0.865], ["O", 0.1186, 0.5575, 0.7764], ["Hf", 0.0732, 0.9373, 0.8433], ["O", 0.2437, 0.4438, 0.8289], ["Ti", 0.5638, 0.708, 0.8927], ["Ti", 0.6711, 0.3572, 0.5845], ["O", 0.0498, 0.0488, 0.5159], ["O", 0.5702, 0.8407, 0.6794], ["O", 0.4346, 0.9055, 0.6007], ["O", 0.4599, 0.3325, 0.8414], ["O", 0.5114, 0.7873, 0.5267], ["O", 0.1062, 0.7024, 0.679], ["O", 0.6919, 0.9986, 0.87], ["O", 0.1489, 0.1287, 0.9834], ["O", 0.103, 0.6156, 0.503], ["Ti", 0.6798, 0.4267, 0.8882], ["Hf", 0.4485, 0.1939, 0.8038], ["Ti", 0.3839, 0.4584, 0.564], ["O", 0.7963, 0.1952, 0.8819], ["Ti", 0.7925, 0.902, 0.9186], ["O", 0.6223, 0.2146, 0.5926], ["O", 0.2869, 0.826, 0.5315], ["O", 0.8301, 0.0303, 0.7165], ["O", 0.5002, 0.7212, 0.9445], ["Hf", 0.1146, 0.5292, 0.6768], ["O", 0.802, 0.1791, 0.7897], ["O", 0.4673, 0.8872, 0.8813], ["O", 0.8708, 0.8975, 0.4906], ["O", 0.1416, 0.8669, 0.7485], ["O", 0.7613, 0.8582, 0.6182], ["O", 0.5894, 0.7635, 0.8333], ["O", 0.0309, 0.1202, 0.8553], ["Ti", 0.7173, 0.3295, 0.7822], ["Ti", 0.8303, 0.5761, 0.6216], ["O", 0.7424, 0.5966, 0.5791], ["O", 0.3495, 0.158, 0.6788], ["O", 0.6647, 0.0241, 0.6483], ["O", 0.9698, 0.6551, 0.6115], ["O", 0.6181, 0.5622, 0.8963], ["O", 0.8091, 0.426, 0.92], ["O", 0.918, 0.5542, 0.805], ["Hf", 0.1702, 0.4141, 0.8923], ["O", 0.0134, 0.2612, 0.5695], ["Hf", 0.4719, 0.6891, 0.7896], ["O", 0.3172, 0.0905, 0.9204], ["O", 0.3535, 0.8906, 0.9731], ["O", 0.6411, 0.9726, 0.5625], ["Ti", 0.9031, 0.3599, 0.5504], ["O", 0.3474, 0.4217, 0.8999], ["O", 0.1403, 0.9617, 0.9036], ["O", 0.5941, 0.5704, 0.4965], ["O", 0.3389, 0.9394, 0.7196], ["O", 0.9085, 0.3723, 0.4898], ["O", 0.6252, 0.411, 0.7449], ["O", 0.9748, 0.5028, 0.7071], ["O", 0.2378, 0.2445, 0.5422], ["O", 0.7127, 0.9806, 0.7939], ["Hf", 0.2242, 0.0477, 0.6632], ["O", 0.9522, 0.9835, 0.7944], ["Ti", 0.8221, 0.9823, 0.6572], ["Ti", 0.6076, 0.9044, 0.6225], ["O", 0.8171, 0.4066, 0.6051], ["Ti", 0.2744, 0.9393, 0.7834], ["O", 0.4006, 0.609, 0.5716], ["O", 0.1064, 0.0735, 0.7048], ["O", 0.3916, 0.3727, 0.7144], ["O", 0.0956, 0.5715, 0.8752], ["O", 0.7112, 0.4025, 0.8321], ["Ti", 0.506, 0.4812, 0.7243], ["O", 0.1916, 0.5246, 0.9463], ["O", 0.0335, 0.7184, 0.953], ["O", 0.3282, 0.7596, 0.7713], ["Hf", 0.0073, 0.9651, 0.7325], ["O", 0.1878, 0.7109, 0.5964], ["Hf", 0.0676, 0.8215, 0.6286], ["Ti", 0.3899, 0.473, 0.8452], ["O", 0.2356, 0.2404, 0.873], ["O", 0.2258, 0.4649, 0.5533], ["Ti", 0.6827, 0.1196, 0.5501], ["O", 0.3386, 0.3703, 0.6137], ["O", 0.2955, 0.2564, 0.7842], ["O", 0.4052, 0.4123, 0.5042], ["O", 0.4376, 0.0256, 0.5083], ["O", 0.8594, 0.8644, 0.9738], ["O", 0.7295, 0.7565, 0.5291], ["O", 0.7369, 0.6314, 0.6635], ["Hf", 0.8085, 0.8919, 0.5528], ["Ti", 0.9718, 0.4538, 0.7626], ["O", 0.9635, 0.8892, 0.5794], ["Hf", 0.0071, 0.0757, 0.5749], ["O", 0.0317, 0.3416, 0.8602], ["Ti", 0.1802, 0.316, 0.5865], ["Hf", 0.6426, 0.137, 0.9079], ["O", 0.3773, 0.3163, 0.971]]}, "definitions": "The barrier for holes is the channel's valence edge less the insulator's, and that for electrons is the insulator's conduction edge less the channel's. By our own rule, the glass's valence edge passes over one filled level for every 20 anions, which in oxides usually puts it 0.2 to 0.7 eV under the highest, and with nitrogen can put it further. Its conduction edge passes over up to as many empty levels that are spread over fewer than ten atoms.", "run_times": ["r²SCAN and HSE06 on the channel's crystal in our DFT code (8 atoms): 322 s on 16 vCPUs (Intel Xeon).", "melt, quench and vibrations of the glass with PET-MAD, 6 runs (102 atoms): 2,140 to 2,190 s each on 4 vCPUs (AMD EPYC).", "r²SCAN relaxation of the glass in our DFT code, 6 runs (102 atoms): 198 to 529 s each on 16 vCPUs (AMD EPYC, Intel Xeon).", "levels of the glass in our DFT code, once with HSE06 and twice with dielectric-dependent PBE0, 6 runs (102 atoms): 435 to 1,007 s each on 16 vCPUs (AMD EPYC, Intel Xeon).", "melt and quench of the insulator on the channel with PET-MAD, 10 runs (238 atoms): 1,167 to 1,710 s each on 16 vCPUs (AMD EPYC).", "r²SCAN relaxation of the stack in our DFT code, 10 runs (238 atoms): 309 to 554 s each on 16 vCPUs (AMD EPYC, Intel Xeon)."]}